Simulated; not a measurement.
{"formula": "CsSrAsSe4", "space_group": "P2_1/m", "property": "relaxed structure and formation energy", "method": {"name": "r²SCAN+rVV10", "program": "dft"}, "notes": ["A learned potential took the relaxation's first steps, and DFT finished it. No distortion of lower symmetry was looked for, except any that an order of spins or orbitals brings, so the crystal may be unstable against one.", "The hull is built from a list of measured and predicted phases of these elements, in the same method. Most of those were relaxed by a learned potential and then loosely by DFT, which in a few left the potential's cell as it was.", "A label such as Se1 counts that element's sites, in the structure's order.", "Our list of phases has no other structure of this formula, so none was compared.", "The gap in r²SCAN+rVV10 is typically 20 to 30% too narrow, by our tests."], "structure": {"cell": {"a": 6.972, "b": 7.163, "c": 9.689, "beta": 108.89}, "sites": [["Cs", "2e", 0.2712, 0.25, 0.069], ["Sr", "2e", 0.2368, 0.25, 0.5494], ["As", "2e", 0.8057, 0.25, 0.6841], ["Se", "2e", 0.6124, 0.25, 0.4386], ["Se", "2e", 0.6101, 0.25, 0.8363], ["Se", "4f", 0.0183, 0.5079, 0.724]], "relaxed_in": "r²SCAN+rVV10", "before_relaxation": {"source": "a guess, made by putting other elements into another crystal's structure, and relaxing or resizing it with learned potentials", "space_group": "P2_1/m", "cell": {"a": 7.109, "b": 7.184, "c": 9.858, "beta": 108.24}, "sites": [["Cs", "2e", 0.247, 0.25, 0.0612], ["Sr", "2e", 0.2434, 0.25, 0.5509], ["As", "2e", 0.8031, 0.25, 0.6767], ["Se", "2e", 0.6098, 0.25, 0.4379], ["Se", "2e", 0.615, 0.25, 0.8308], ["Se", "4f", 0.0137, 0.506, 0.7149]]}}, "values": {"formation_energy_eV_per_atom": -1.128, "energy_above_hull_meV_per_atom": 0, "cohesive_energy_eV_per_atom": 3.5, "band_gap_eV": 1.41, "gap_is_direct": true, "least_direct_gap_eV": 1.41, "density_g_per_cm3": 4.43, "volume_Å3_per_atom": 32.7, "magnetic_order": "none", "dimensions_of_bonding": 3, "is_polar": false, "nearest_neighbours_Å": {"As–Se": 2.31, "Sr–Se": 3.13, "Cs–Se": 3.6}, "neighbours": {"Cs": "9 Se (8 at 3.60 to 3.76 and 1 at 4.43 Å) [2 more Se at 5.01 Å]", "Sr": "8 Se (6 at 3.13 to 3.20 and 2 at 3.72 Å) [1 more Se at 4.13 Å]", "As": "4 Se (1 at 2.31 and 3 at 2.32 Å) [AsSe₄ tetrahedron, angles 105 to 113°]", "Se1": "1 As at 2.32 Å, 3 Sr (1 at 3.13 and 2 at 3.72 Å) and 1 Cs at 3.60 Å", "Se2": "1 As at 2.31 Å, 1 Sr at 3.13 Å and 4 Cs (2 at 3.72, 1 at 3.76 and 1 at 4.43 Å)", "Se3": "1 As at 2.32 Å, 2 Sr at 3.18 and 3.20 Å and 2 Cs at 3.71 and 3.73 Å"}, "shortest_distances_of_other_pairs_Å": {"Sr–As": 3.64, "Cs–As": 4.08}, "lowest_mixture_of_other_formulas": [{"formula": "CsAsSe3", "space_group": "P2_1", "share_of_atoms": 0.714, "formation_energy_eV_per_atom": -0.619, "structure_is_from": "Alexandria"}, {"formula": "SrSe", "space_group": "Fm-3m", "share_of_atoms": 0.286, "formation_energy_eV_per_atom": -2.388, "structure_is_from": "the Materials Project"}], "energy_above_that_mixture_meV_per_atom": -4}, "notes_on_the_results": {"notes": ["Through its 8 Se, Sr shares edges with 4 Sr and 4 As, and corners with 2 Sr. Through its 4 Se, As shares edges with 4 Sr. That count leaves out Cs.", "The formation energy is relative to bcc Cs, fcc Sr (ferromagnetic in r²SCAN+rVV10, unlike the real metal; the moments lower that metal by about 8 meV per Sr atom), grey As and trigonal Se.", "No moments survive from a start with parallel spins.", "The band gap is direct, at the zone-boundary point k = (0.5, 0, 0). Here k is in the reciprocal axes of the conventional cell."], "on_the_method": {"known_error": "On compounds with a large volume per atom in our tests, it missed measured formation enthalpies by 0.06 eV per atom and volumes by 1.7% on average. Its competing phases and elements may have used any of our builds. Put on one zero, their energies agreed within 0.13 meV per atom in nine of ten, but about one magnetic run in fifty ended in another state."}}, "run_times": {"relaxation_and_ground_state": ["The learned potential PET-MAD, first guess at the structure, which DFT may not use (14 atoms): 8 s on 4 vCPUs (AMD EPYC).", "r²SCAN+rVV10 single point (14 atoms, 24 k-points, spin-polarised): 30 s on 4 vCPUs (Intel Xeon).", "r²SCAN+rVV10 single point (14 atoms, 90 k-points): 13 s on 16 vCPUs (Intel Xeon).", "r²SCAN+rVV10 relaxation (14 atoms, 24 k-points, 8 steps): 30 s on 16 vCPUs (Intel Xeon).", "r²SCAN+rVV10 single point with band energies, 2 runs (14 atoms, 24 k-points): 7 s (bands at 17 k-points) and 31 s (bands at 76 k-points) on 16 vCPUs (Intel Xeon).", "Together these used 24 vCPU-minutes."]}}